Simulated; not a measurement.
{"formula": "C10H16O2", "space_group": "Cc", "property": "band gap", "method": {"name": "HSE06, without phonons or spin–orbit coupling, but for the values that name the coupling", "program": "dft", "known_error": "In our tests on crystals of molecules or rare-gas atoms, HSE06's gap was 2 to 4.6 eV narrower than our G₀W₀'s and 3.8 narrower than one measured band gap, though 0.3 above one edge of absorption."}, "notes": ["HSE06's band edges were sought on its k-mesh, at points where the ground state's bands lie at or near their edges, and where its own levels pointed to a narrower gap. So a place that symmetry doesn't fix is usually taken from those bands, and is only rough.", "Coordinates of k are in the reciprocal axes of the conventional cell."], "structure": {"cell": {"a": 16.538, "b": 5.752, "c": 10.783, "beta": 125.23}, "sites": [["C", "4a", 0, 0.005, 0], ["C", "4a", 0.0429, 0.098, 0.9168], ["C", "4a", 0.0528, 0.2179, 0.586], ["C", "4a", 0.1539, 0.1371, 0.0275], ["C", "4a", 0.1637, 0.1779, 0.6963], ["C", "4a", 0.2116, 0.0807, 0.6209], ["C", "4a", 0.2138, 0.2578, 0.5173], ["C", "4a", 0.3185, 0.2878, 0.5645], ["C", "4a", 0.3217, 0.0191, 0.7374], ["C", "4a", 0.3722, 0.0708, 0.6576], ["H", "4a", 0.0093, 0.1373, 0.0808], ["H", "4a", 0.0078, 0.2629, 0.8611], ["H", "4a", 0.0246, 0.2797, 0.6504], ["H", "4a", 0.0277, 0.0244, 0.328], ["H", "4a", 0.0402, 0.3558, 0.5068], ["H", "4a", 0.1674, 0.2721, 0.1092], ["H", "4a", 0.1755, 0.0439, 0.7787], ["H", "4a", 0.1802, 0.4624, 0.8111], ["H", "4a", 0.1859, 0.2029, 0.9696], ["H", "4a", 0.3216, 0.3229, 0.4682], ["H", "4a", 0.3304, 0.1617, 0.2743], ["H", "4a", 0.3529, 0.1302, 0.8373], ["H", "4a", 0.347, 0.4433, 0.6374], ["H", "4a", 0.3599, 0.0722, 0.0813], ["H", "4a", 0.4204, 0.4738, 0.9209], ["H", "4a", 0.452, 0.0964, 0.7363], ["O", "4a", 0.1419, 0.3552, 0.4089], ["O", "4a", 0.2152, 0.3848, 0.7743]], "relaxed_in": "r²SCAN+rVV10", "starting_structure": "a measured one from the Crystallography Open Database"}, "values": {"band_gap_eV": 5.29, "gap_type": "indirect", "valence_top_at": "near k = (0, 0.44, 0)", "conduction_bottom_at": "Γ", "least_direct_gap_eV": 5.34, "least_direct_gap_at": "near k = (0, 0.29, 0)", "band_gap_with_spin_orbit_eV": 5.29}, "ground_state": {"method": "r²SCAN+rVV10", "program": "dft", "energy_above_hull_meV_per_atom": 105, "band_gap_eV": 3.98, "magnetic_order": "none"}, "notes_on_the_results": {"notes": ["Spin–orbit coupling doesn't change the gap in r²SCAN on this structure, and so is taken not to change HSE06's.", "The remaining notes are on the crystal's structure and ground state.", "Its volume ends 6% smaller than in the measured structure from which it began. The calculation leaves out thermal and zero-point expansion."]}, "run_times": {"this_property": ["HSE06 single point with band energies (56 atoms, 24 k-points, bands at 8 k-points): 74 s on 16 vCPUs (Intel Xeon).", "r²SCAN single point, 2 runs (56 atoms): 14 s (30 k-points) and 19 s (108 k-points) on 16 vCPUs (Intel Xeon).", "r²SCAN single point with band energies, 3 runs (56 atoms, 30 k-points): from 21 s (bands at 15 k-points) to 24 s (bands at 46 k-points) on 16 vCPUs (Intel Xeon), summing to 67 s.", "r²SCAN+SOC single point with band energies (56 atoms, 30 k-points, with a search for the band edges over many further k-points): 1.7 min on 16 vCPUs (Intel Xeon).", "Together these used 74 vCPU-minutes.", "Of these, the runs added for a study of the band edges with spin–orbit coupling (methods run: r²SCAN, r²SCAN+SOC) used 54 vCPU-minutes.", "A calculation may also rest on runs that weren't added for it."]}}